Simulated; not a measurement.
{"formula": "SnP2Se6", "space_group": "R3", "property": "band gap", "method": {"name": "HSE06, without phonons or spin–orbit coupling, but for the values that name the coupling", "program": "dft", "known_error": "In our tests on 150 semiconductors to which it gave 1 to 4 eV, HSE06 missed the measured gap by 0.3 eV on average, and was up to about 1 eV too narrow in ionic ones."}, "notes": ["HSE06's band edges were sought on its k-mesh, at points where the ground state's bands lie at or near their edges, and where its own levels pointed to a narrower gap. So a place that symmetry doesn't fix is usually taken from those bands, and is only rough.", "The change that spin–orbit coupling makes to the gap is from HSE06 made self-consistent with it.", "Coordinates of k are in the reciprocal axes of the conventional cell."], "values": {"band_gap_eV": 1.35, "gap_type": "indirect", "valence_top_at": "near k = (0.33, 0.33, 0.5)", "conduction_bottom_at": "Γ", "least_direct_gap_eV": 1.59, "least_direct_gap_at": "Γ", "band_gap_with_spin_orbit_eV": 1.33, "least_direct_gap_with_spin_orbit_eV": 1.48}, "structure": {"cell": {"a": 6.359, "c": 20.079}, "sites": [["Sn", "3a", 0, 0, 0], ["P", "3a", 0, 0, 0.2758], ["P", "3a", 0, 0, 0.3876], ["Se", "9b", 0.0018, 0.6614, 0.5796], ["Se", "9b", 0.0036, 0.3362, 0.0852]], "relaxed_in": "r²SCAN+rVV10", "starting_structure": "a calculated one, made by putting other elements into a structure from the Materials Project or the Crystallography Open Database and relaxing it with the learned potential PET-OMat"}, "ground_state": {"method": "r²SCAN+rVV10", "program": "dft", "energy_above_hull_meV_per_atom": 0, "band_gap_eV": 0.9, "band_gap_with_spin_orbit_eV": 0.88, "magnetic_order": "none"}, "run_times": {"this_property": ["HSE06 single point with band energies, 2 runs (9 atoms): 19 s (16 k-points, bands at 1 k-point) and 42 s (81 k-points, bands at 7 k-points) on 16 vCPUs (AMD EPYC).", "HSE06+SOC single point with band energies (9 atoms, 16 k-points, bands at 1 k-point): 1.9 min on 16 vCPUs (AMD EPYC).", "Together these used 47 vCPU-minutes."]}}